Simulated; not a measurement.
{"pair": "W–Au", "atomic_numbers": [74, 79], "series": ["Short-range repulsion between W and another atom", "Short-range repulsion between Au and another atom"], "about": "The energy of two neutral atoms as they're pushed together, over that of the separate atoms in the same method. It sets how an ion scatters and slows in plasma etching, sputtering and implantation. Each value is that of the lowest electronic state found with the nuclei at rest. A real collision can be too fast to stay in that state, and can eject electrons, and in a solid the neighbours change the last few eV.", "method": "All-electron calculations in PySCF, spin-unrestricted, with scalar relativity (spin-free X2C), Gaussian nuclei, density fitting and no spin–orbit coupling. The basis is Dyall's uncontracted all-electron triple-zeta one, to which we added even-tempered diffuse functions, and d and f functions in its gaps. It has no counterpoise correction. Of the functionals, r²SCAN is the main one, and only ωB97M-V has a term for dispersion.", "search": "At each distance r²SCAN searched the spins and the numbers of filled σ, π, δ and φ orbitals, in the like double-zeta basis, with real orbitals and the symmetry C2v. It moved one electron at a time, tried the neighbouring distances' configurations and orbitals, and tried opposite spins on the two atoms. The other methods ranked up to twelve of its configurations within 2 eV of its lowest, in that basis. Its own lowest few and each of theirs were then run in the triple-zeta basis, where each method gives its lowest. They all start from r²SCAN's orbitals, so they can miss a state that it puts higher or lacks, as where Hartree–Fock would part the two spins further, or slide into another of the same symmetry. No solution's stability was tested, so one may be a saddle point, and too high. For each free atom, up to eight within 2 eV were run in every method. A d-block atom was also run from every high-spin filling of its s and d orbitals, and of their hybrids. Under about 100 eV, Hartree–Fock then made a like search of its own for the pair, and gives the lower of its two results. MP2 and CCSD(T) weren't run on that search's states.", "formulas": "ZBL, Kr–C and Molière aren't calculations of this pair. They're the general screened Coulomb formulas that simulators of sputtering and implantation use, with the last two on Firsov's screening length, as in SDTrimSP's manual (Mutzke et al., report IPP 2019-02).", "numerical_checks": "A sample of 89 pairs was searched again, about twice as widely. Atoms with open d shells are the hardest to search, and there is one such atom in 39 of those pairs, and two in 14. Of the sample's 1845 distances, the second search was over 0.05 eV lower at 5 (at worst by 0.08 eV, for Mg–La at 2.2 Å, or 4% of its energy of 2.11 eV), and the first at 4 (at worst by 0.12 eV, for Br–Zr at 2 Å, or 7.1% of its energy of -1.67 eV). At 24 test geometries of 12 pairs, a much finer grid, exact integrals on the same density, and dropping fewer nearly dependent functions each moved r²SCAN's repulsion by at most 0.004 eV, and at most 0.7%.", "lab_check": "This sort of pair hasn't been checked against measurements, which we have only for pairs of noble gases. Pairs of noble gases missed our check against 26 curves of 14 pairs, which were fitted to the scattering of fast beams between 1954 and 1974, and mostly come from one review (Leonas, Sov. Phys. Usp. 15, 266 (1973)). At the middles of those curves, from 0.4 to 78 eV, r²SCAN's closest approach is off by a mean 5.4% (the mark was 5%, the signed mean is +3.7% and the worst 13%), CCSD(T)'s by 5.4% and the ZBL formula's by 9.7%. In its changes between pairs, of a mean 0.61 Å, r²SCAN is off by 21% (the mark was a third), with the right sign in 219 of the 222 over 0.1 Å.", "doubts": ["All the methods lack spin–orbit coupling, which is strong in W. In rough tests of six pairs with W, Pt, Pb or Bi (smeared r²SCAN without spin, in the double-zeta basis), it raised the repulsion by 8 to 48% at 2 to 5 eV, and moved it by up to 5% near 35 eV, and by at most 0.6% over 200 eV. So the last few eV are probably too low, and the free atom's spin needn't be the real one's."], "free_atoms_in_r²SCAN": {"W": {"spin": 6, "highest_filled_level_eV": -4.3}, "Au": {"spin": 1, "highest_filled_level_eV": -6.33}}, "energies_eV": [{"distance_Å": 0.45, "r²SCAN": 7694.6, "LDA": 7675.6, "PBE0": 7689.0, "ωB97M-V": 7692.8, "Hartree–Fock": 7698.6, "ZBL": 8976.4, "Kr–C": 7347.7, "Molière": 9437.5}, {"distance_Å": 0.5, "r²SCAN": 5391.7, "LDA": 5376.1, "PBE0": 5387.4, "ωB97M-V": 5390.4, "Hartree–Fock": 5394.9, "ZBL": 6426.2, "Kr–C": 5173.7, "Molière": 6830.5}, {"distance_Å": 0.6, "r²SCAN": 2741.6, "LDA": 2731.5, "PBE0": 2739.2, "ωB97M-V": 2741.0, "Hartree–Fock": 2742.0, "ZBL": 3472.5, "Kr–C": 2706.2, "Molière": 3690.8}, {"distance_Å": 0.7, "r²SCAN": 1508.8, "LDA": 1501.1, "PBE0": 1507.3, "ωB97M-V": 1508.6, "Hartree–Fock": 1509.9, "ZBL": 1978.8, "Kr–C": 1492.0, "Molière": 2053.9}, {"distance_Å": 0.8, "r²SCAN": 866.6, "LDA": 860.6, "PBE0": 865.8, "ωB97M-V": 866.7, "Hartree–Fock": 868.9, "ZBL": 1173.8, "Kr–C": 853.1, "Molière": 1167.2}, {"distance_Å": 0.9, "r²SCAN": 513.0, "LDA": 508.4, "PBE0": 512.7, "ωB97M-V": 513.4, "Hartree–Fock": 515.9, "ZBL": 719.3, "Kr–C": 500.6, "Molière": 673.9}, {"distance_Å": 1.0, "r²SCAN": 311.3, "LDA": 307.6, "PBE0": 311.3, "ωB97M-V": 311.8, "Hartree–Fock": 314.5, "ZBL": 453.2, "Kr–C": 299.2, "Molière": 394.0}, {"distance_Å": 1.1, "r²SCAN": 192.5, "LDA": 189.3, "PBE0": 192.6, "ωB97M-V": 192.9, "Hartree–Fock": 195.8, "ZBL": 292.6, "Kr–C": 181.3, "Molière": 232.6}, {"distance_Å": 1.2, "r²SCAN": 120.6, "LDA": 117.7, "PBE0": 120.8, "ωB97M-V": 121.0, "Hartree–Fock": 124.1, "ZBL": 193.1, "Kr–C": 111.1, "Molière": 138.5}, {"distance_Å": 1.3, "r²SCAN": 76.18, "LDA": 73.54, "PBE0": 76.45, "ωB97M-V": 76.66, "Hartree–Fock": 80.05, "ZBL": 130.1, "Kr–C": 68.59, "Molière": 83.05}, {"distance_Å": 1.4, "r²SCAN": 48.34, "LDA": 45.7, "PBE0": 48.69, "ωB97M-V": 48.81, "Hartree–Fock": 52.57, "ZBL": 89.17, "Kr–C": 42.65, "Molière": 50.1}, {"distance_Å": 1.5, "r²SCAN": 30.45, "LDA": 28.0, "PBE0": 30.91, "ωB97M-V": 30.98, "Hartree–Fock": 35.04, "ZBL": 62.12, "Kr–C": 26.67, "Molière": 30.37}, {"distance_Å": 1.6, "r²SCAN": 18.65, "LDA": 16.58, "PBE0": 19.24, "ωB97M-V": 19.43, "Hartree–Fock": 23.45, "ZBL": 43.89, "Kr–C": 16.76, "Molière": 18.49}, {"distance_Å": 1.8, "r²SCAN": 5.728, "LDA": 4.202, "PBE0": 6.378, "ωB97M-V": 6.719, "Hartree–Fock": 10.06, "ZBL": 22.7, "Kr–C": 6.692, "Molière": 6.936}, {"distance_Å": 2.0, "r²SCAN": 0.229, "LDA": -0.979, "PBE0": 0.815, "ωB97M-V": 1.08, "Hartree–Fock": 3.885, "ZBL": 12.19, "Kr–C": 2.707, "Molière": 2.634}, {"distance_Å": 2.2, "r²SCAN": -1.94, "LDA": -2.913, "PBE0": -1.452, "ωB97M-V": -1.284, "Hartree–Fock": 1.058, "ZBL": 6.726, "Kr–C": 1.106, "Molière": 1.01}, {"distance_Å": 2.4, "r²SCAN": -2.599, "LDA": -3.399, "PBE0": -2.205, "ωB97M-V": -2.115, "Hartree–Fock": -0.16, "ZBL": 3.786, "Kr–C": 0.456, "Molière": 0.391}], "closest_approach": {"about": "The turning point of a head-on collision with that energy in the centre-of-mass frame, by interpolating each method's energies.", "values": [{"energy_eV": 1, "distance_Å": {"r²SCAN": 1.957, "LDA": 1.9, "PBE0": 1.989, "ωB97M-V": 2.005, "Hartree–Fock": 2.206, "ZBL": 2.882, "Kr–C": 2.223, "Molière": 2.202}, "formulas'_errors_in_%_of_r²SCAN's_distance": {"ZBL": 47.2, "Kr–C": 13.5, "Molière": 12.5}, "of_the_methods_but_Hartree–Fock": {"spread_in_%_of_r²SCAN's_distance": 5.3, "against_ZBL": "all stop the atoms closer together"}}, {"energy_eV": 3, "distance_Å": {"r²SCAN": 1.878, "LDA": 1.833, "PBE0": 1.9, "ωB97M-V": 1.911, "Hartree–Fock": 2.048, "ZBL": 2.482, "Kr–C": 1.977, "Molière": 1.973}, "formulas'_errors_in_%_of_r²SCAN's_distance": {"ZBL": 32.2, "Kr–C": 5.3, "Molière": 5.1}, "of_the_methods_but_Hartree–Fock": {"spread_in_%_of_r²SCAN's_distance": 4.1, "against_ZBL": "all stop the atoms closer together"}}, {"energy_eV": 10, "distance_Å": {"r²SCAN": 1.713, "LDA": 1.685, "PBE0": 1.725, "ωB97M-V": 1.731, "Hartree–Fock": 1.801, "ZBL": 2.066, "Kr–C": 1.712, "Molière": 1.725}, "formulas'_errors_in_%_of_r²SCAN's_distance": {"ZBL": 20.6, "Kr–C": -0.1, "Molière": 0.7}, "of_the_methods_but_Hartree–Fock": {"spread_in_%_of_r²SCAN's_distance": 2.7, "against_ZBL": "all stop the atoms closer together"}}, {"energy_eV": 30, "distance_Å": {"r²SCAN": 1.503, "LDA": 1.486, "PBE0": 1.506, "ωB97M-V": 1.507, "Hartree–Fock": 1.539, "ZBL": 1.714, "Kr–C": 1.475, "Molière": 1.502}, "formulas'_errors_in_%_of_r²SCAN's_distance": {"ZBL": 14.0, "Kr–C": -1.9, "Molière": 0.0}, "of_the_methods_but_Hartree–Fock": {"spread_in_%_of_r²SCAN's_distance": 1.4, "against_ZBL": "all stop the atoms closer together"}}, {"energy_eV": 100, "distance_Å": {"r²SCAN": 1.241, "LDA": 1.235, "PBE0": 1.241, "ωB97M-V": 1.242, "Hartree–Fock": 1.249, "ZBL": 1.369, "Kr–C": 1.222, "Molière": 1.264}, "formulas'_errors_in_%_of_r²SCAN's_distance": {"ZBL": 10.4, "Kr–C": -1.5, "Molière": 1.9}, "of_the_methods_but_Hartree–Fock": {"spread_in_%_of_r²SCAN's_distance": 0.6, "against_ZBL": "all stop the atoms closer together"}}, {"energy_eV": 300, "distance_Å": {"r²SCAN": 1.008, "LDA": 1.005, "PBE0": 1.008, "ωB97M-V": 1.008, "Hartree–Fock": 1.01, "ZBL": 1.094, "Kr–C": 0.999, "Molière": 1.052}, "formulas'_errors_in_%_of_r²SCAN's_distance": {"ZBL": 8.6, "Kr–C": -0.8, "Molière": 4.4}, "of_the_methods_but_Hartree–Fock": {"spread_in_%_of_r²SCAN's_distance": 0.3, "against_ZBL": "all stop the atoms closer together"}}, {"energy_eV": 1000, "distance_Å": {"r²SCAN": 0.774, "LDA": 0.772, "PBE0": 0.773, "ωB97M-V": 0.774, "Hartree–Fock": 0.774, "ZBL": 0.832, "Kr–C": 0.771, "Molière": 0.828}, "formulas'_errors_in_%_of_r²SCAN's_distance": {"ZBL": 7.6, "Kr–C": -0.3, "Molière": 7.0}, "of_the_methods_but_Hartree–Fock": {"spread_in_%_of_r²SCAN's_distance": 0.2, "against_ZBL": "all stop the atoms closer together"}}, {"energy_eV": 3000, "distance_Å": {"r²SCAN": 0.586, "LDA": 0.585, "PBE0": 0.586, "ωB97M-V": 0.586, "Hartree–Fock": 0.586, "ZBL": 0.625, "Kr–C": 0.583, "Molière": 0.635}, "formulas'_errors_in_%_of_r²SCAN's_distance": {"ZBL": 6.7, "Kr–C": -0.4, "Molière": 8.4}, "of_the_methods_but_Hartree–Fock": {"spread_in_%_of_r²SCAN's_distance": 0.1, "against_ZBL": "all stop the atoms closer together"}}]}, "momentum_transfer_cross_section": {"about": "The classical scattering integral of 1 − cos θ over the impact area, at that energy in the centre-of-mass frame, by our own quadrature. A calculated curve counts only where it's positive, so the pair's attraction is left out. The nuclear stopping is the energy that the moving atom loses to one at rest, integrated over the impact area, and so is that area times half its loss in a head-on collision. It's for the elements' mean masses, and leaves out electronic stopping.", "values": [{"energy_eV": 100, "area_Å²": {"r²SCAN": 5.48, "LDA": 5.42, "PBE0": 5.49, "ωB97M-V": 5.49, "Hartree–Fock": 5.57, "ZBL": 6.71, "Kr–C": 5.23, "Molière": 5.54}, "formulas'_errors_in_%_of_r²SCAN's_area": {"ZBL": 22.5, "Kr–C": -4.5, "Molière": 1.0}, "nuclear_stopping": {"W on Au": {"energy_in_the_laboratory_eV": 193, "eV_Å²": {"r²SCAN": 529.0, "ZBL": 648.0}}, "Au on W": {"energy_in_the_laboratory_eV": 207, "eV_Å²": {"r²SCAN": 567.0, "ZBL": 695.0}}}}, {"energy_eV": 300, "area_Å²": {"r²SCAN": 3.68, "LDA": 3.66, "PBE0": 3.68, "ωB97M-V": 3.68, "Hartree–Fock": 3.69, "ZBL": 4.35, "Kr–C": 3.58, "Molière": 3.91}, "formulas'_errors_in_%_of_r²SCAN's_area": {"ZBL": 18.2, "Kr–C": -2.6, "Molière": 6.4}, "nuclear_stopping": {"W on Au": {"energy_in_the_laboratory_eV": 580, "eV_Å²": {"r²SCAN": 1070.0, "ZBL": 1260.0}}, "Au on W": {"energy_in_the_laboratory_eV": 621, "eV_Å²": {"r²SCAN": 1140.0, "ZBL": 1350.0}}}}, {"energy_eV": 1000, "area_Å²": {"r²SCAN": 2.22, "LDA": 2.21, "PBE0": 2.22, "ωB97M-V": 2.22, "Hartree–Fock": 2.22, "ZBL": 2.57, "Kr–C": 2.2, "Molière": 2.5}, "formulas'_errors_in_%_of_r²SCAN's_area": {"ZBL": 15.9, "Kr–C": -1.0, "Molière": 12.6}, "nuclear_stopping": {"W on Au": {"energy_in_the_laboratory_eV": 1933, "eV_Å²": {"r²SCAN": 2140.0, "ZBL": 2490.0}}, "Au on W": {"energy_in_the_laboratory_eV": 2071, "eV_Å²": {"r²SCAN": 2300.0, "ZBL": 2660.0}}}}, {"energy_eV": 3000, "area_Å²": {"r²SCAN": 1.31, "LDA": 1.31, "PBE0": 1.31, "ωB97M-V": 1.31, "Hartree–Fock": 1.31, "ZBL": 1.5, "Kr–C": 1.3, "Molière": 1.53}, "formulas'_errors_in_%_of_r²SCAN's_area": {"ZBL": 14.6, "Kr–C": -0.5, "Molière": 16.8}, "nuclear_stopping": {"W on Au": {"energy_in_the_laboratory_eV": 5800, "eV_Å²": {"r²SCAN": 3790.0, "ZBL": 4340.0}}, "Au on W": {"energy_in_the_laboratory_eV": 6214, "eV_Å²": {"r²SCAN": 4060.0, "ZBL": 4650.0}}}}]}, "electronic_states": {"about": "In r²SCAN. The screening is the energy as a share of the bare nuclei's repulsion. The spin is the excess of electrons with one spin over those with the other, or 2S. Where S² is well over S(S + 1), the determinant mixes several spin states, and its spin needn't be the true ground state's. Other methods' spins are given where their lowest configuration's differs. A dipole is positive if the second atom's end is. The next configuration's energy is over the lowest's, and is given only where one that was run lies within 1 eV. It has to differ in its numbers of σ, π, δ or φ electrons, or of doubly filled orbitals.", "values": [{"distance_Å": 0.45, "screening": 0.0411, "electrons": "49 σ, 64 π, 32 δ, 8 φ", "spin": 1, "S²": 0.75, "highest_filled_level_eV": -3.39, "dipole_D": -1.72, "next_configuration_eV": 0.13, "starts_tried": 19}, {"distance_Å": 0.5, "screening": 0.032, "electrons": "51 σ, 64 π, 30 δ, 8 φ", "spin": 3, "S²": 3.76, "highest_filled_level_eV": -3.97, "dipole_D": -1.95, "starts_tried": 24}, {"distance_Å": 0.6, "screening": 0.0195, "electrons": "51 σ, 64 π, 30 δ, 8 φ", "spin": 3, "S²": 3.76, "highest_filled_level_eV": -4.28, "dipole_D": -3.18, "next_configuration_eV": 0.71, "starts_tried": 27}, {"distance_Å": 0.7, "screening": 0.0125, "electrons": "53 σ, 62 π, 30 δ, 8 φ", "spin": 5, "S²": 8.76, "highest_filled_level_eV": -4.78, "dipole_D": -2.15, "next_configuration_eV": 0.06, "starts_tried": 25}, {"distance_Å": 0.8, "screening": 0.00824, "electrons": "53 σ, 62 π, 30 δ, 8 φ", "spin": 5, "S²": 8.76, "highest_filled_level_eV": -4.92, "dipole_D": -1.4, "next_configuration_eV": 0.54, "starts_tried": 24}, {"distance_Å": 0.9, "screening": 0.00548, "electrons": "53 σ, 62 π, 30 δ, 8 φ", "spin": 5, "S²": 8.76, "highest_filled_level_eV": -4.91, "dipole_D": -1.13, "next_configuration_eV": 0.8, "starts_tried": 18}, {"distance_Å": 1.0, "screening": 0.0037, "electrons": "53 σ, 62 π, 30 δ, 8 φ", "spin": 5, "S²": 8.76, "highest_filled_level_eV": -5.04, "dipole_D": -1.24, "next_configuration_eV": 0.78, "starts_tried": 17}, {"distance_Å": 1.1, "screening": 0.00252, "electrons": "53 σ, 62 π, 30 δ, 8 φ", "spin": 5, "S²": 8.76, "highest_filled_level_eV": -5.24, "dipole_D": -1.55, "next_configuration_eV": 0.77, "starts_tried": 17}, {"distance_Å": 1.2, "screening": 0.00172, "electrons": "53 σ, 62 π, 30 δ, 8 φ", "spin": 5, "S²": 8.76, "highest_filled_level_eV": -5.06, "dipole_D": -1.99, "next_configuration_eV": 0.55, "starts_tried": 17}, {"distance_Å": 1.3, "screening": 0.00118, "electrons": "53 σ, 62 π, 30 δ, 8 φ", "spin": 5, "S²": 8.76, "highest_filled_level_eV": -4.7, "dipole_D": -2.56, "next_configuration_eV": 0.21, "starts_tried": 20}, {"distance_Å": 1.4, "screening": 0.000804, "electrons": "53 σ, 62 π, 30 δ, 8 φ", "spin": 5, "S²": 8.76, "highest_filled_level_eV": -4.3, "dipole_D": -3.3, "spin_in_other_methods": {"LDA": 3, "ωB97M-V": 3}, "next_configuration_eV": 0.02, "starts_tried": 20}, {"distance_Å": 1.5, "screening": 0.000543, "electrons": "53 σ, 62 π, 30 δ, 8 φ", "spin": 5, "S²": 8.77, "highest_filled_level_eV": -3.89, "dipole_D": -3.41, "spin_in_other_methods": {"LDA": 3, "ωB97M-V": 3}, "next_configuration_eV": 0.07, "starts_tried": 18}, {"distance_Å": 1.6, "screening": 0.000355, "electrons": "53 σ, 62 π, 30 δ, 8 φ", "spin": 5, "S²": 8.77, "highest_filled_level_eV": -3.74, "dipole_D": -2.47, "spin_in_other_methods": {"LDA": 3, "ωB97M-V": 3}, "next_configuration_eV": 0.28, "starts_tried": 19}, {"distance_Å": 1.8, "screening": 0.000122, "electrons": "53 σ, 62 π, 30 δ, 8 φ", "spin": 5, "S²": 8.78, "highest_filled_level_eV": -3.92, "dipole_D": -1.26, "next_configuration_eV": 0.66, "starts_tried": 16}, {"distance_Å": 2.0, "screening": 5.45e-06, "electrons": "53 σ, 62 π, 30 δ, 8 φ", "spin": 5, "S²": 8.77, "highest_filled_level_eV": -4.22, "dipole_D": -1.0, "next_configuration_eV": 0.91, "starts_tried": 16}, {"distance_Å": 2.2, "screening": -5.07e-05, "electrons": "53 σ, 62 π, 30 δ, 8 φ", "spin": 5, "S²": 8.77, "highest_filled_level_eV": -4.5, "dipole_D": -1.16, "next_configuration_eV": 0.84, "starts_tried": 16}, {"distance_Å": 2.4, "screening": -7.41e-05, "electrons": "53 σ, 62 π, 30 δ, 8 φ", "spin": 5, "S²": 8.77, "highest_filled_level_eV": -4.77, "dipole_D": -1.55, "next_configuration_eV": 0.8, "starts_tried": 16}]}, "convergence_with_the_basis": [{"distance_Å": 0.6, "r²SCAN_eV": {"double_zeta": 2773.2, "triple_zeta": 2741.6, "quadruple_zeta": 2734.8}, "triple_over_quadruple_in_%": 0.2}, {"distance_Å": 1.0, "r²SCAN_eV": {"double_zeta": 318.2, "triple_zeta": 311.3, "quadruple_zeta": 308.0}, "triple_over_quadruple_in_%": 1.1}, {"distance_Å": 1.5, "r²SCAN_eV": {"double_zeta": 31.39, "triple_zeta": 30.45, "quadruple_zeta": 30.09}, "triple_over_quadruple_in_%": 1.2}, {"distance_Å": 1.8, "r²SCAN_eV": {"double_zeta": 6.033, "triple_zeta": 5.728, "quadruple_zeta": 5.653}, "triple_over_quadruple_in_%": 1.3}], "against_VASP": {"about": "How close VASP's PAW files can come. These are other runs than those above: r²SCAN without spin and with Fermi smearing of 0.3 eV, for the pair and its atoms, so that both codes treat spin and occupations alike. The values are free energies. VASP had its PBE-made files, a cubic box of 11 Å and the stated cutoff. Its error is against PySCF with all electrons, and includes those of its frozen cores, its overlapping spheres, its cutoff and its box, and that of PySCF's basis. The box's reached 3.5% in tests with Cs, at 3 eV. VASP's error is given as a percentage only where the all-electron repulsion is over 3 eV. A null is a run that didn't converge or finish, as VASP's may not where its spheres overlap far.", "values": [{"distance_Å": 1.2, "all_electrons_eV": 118.5, "VASP_eV": {"W and Au at 400 eV": 48.08, "W_sv and Au at 400 eV": 92.24, "W_sv_GW and Au_sv_GW at 900 eV": 129.5}, "error_in_%": {"W and Au at 400 eV": -59.4, "W_sv and Au at 400 eV": -22.2, "W_sv_GW and Au_sv_GW at 900 eV": 9.3}}, {"distance_Å": 1.3, "all_electrons_eV": 73.85, "VASP_eV": {"W and Au at 400 eV": 33.51, "W_sv and Au at 400 eV": 60.88, "W_sv_GW and Au_sv_GW at 900 eV": 80.49}, "error_in_%": {"W and Au at 400 eV": -54.6, "W_sv and Au at 400 eV": -17.6, "W_sv_GW and Au_sv_GW at 900 eV": 9.0}}, {"distance_Å": 1.4, "all_electrons_eV": 45.76, "VASP_eV": {"W and Au at 400 eV": 23.88, "W_sv and Au at 400 eV": 40.03, "W_sv_GW and Au_sv_GW at 900 eV": 49.18}, "error_in_%": {"W and Au at 400 eV": -47.8, "W_sv and Au at 400 eV": -12.5, "W_sv_GW and Au_sv_GW at 900 eV": 7.5}}, {"distance_Å": 1.5, "all_electrons_eV": 27.92, "VASP_eV": {"W and Au at 400 eV": 16.67, "W_sv and Au at 400 eV": 25.84, "W_sv_GW and Au_sv_GW at 900 eV": 29.55}, "error_in_%": {"W and Au at 400 eV": -40.3, "W_sv and Au at 400 eV": -7.5, "W_sv_GW and Au_sv_GW at 900 eV": 5.8}}, {"distance_Å": 1.6, "all_electrons_eV": 16.48, "VASP_eV": {"W and Au at 400 eV": 10.83, "W_sv and Au at 400 eV": 16.02, "W_sv_GW and Au_sv_GW at 900 eV": 17.26}, "error_in_%": {"W and Au at 400 eV": -34.3, "W_sv and Au at 400 eV": -2.8, "W_sv_GW and Au_sv_GW at 900 eV": 4.7}}, {"distance_Å": 1.8, "all_electrons_eV": 4.279, "VASP_eV": {"W and Au at 400 eV": 2.841, "W_sv and Au at 400 eV": 4.56, "W_sv_GW and Au_sv_GW at 900 eV": 4.482}, "error_in_%": {"W and Au at 400 eV": -33.6, "W_sv and Au at 400 eV": 6.6, "W_sv_GW and Au_sv_GW at 900 eV": 4.8}}, {"distance_Å": 2.0, "all_electrons_eV": -0.796, "VASP_eV": {"W and Au at 400 eV": -1.152, "W_sv and Au at 400 eV": -0.607, "W_sv_GW and Au_sv_GW at 900 eV": -0.729}}, {"distance_Å": 2.2, "all_electrons_eV": -2.681, "VASP_eV": {"W and Au at 400 eV": -2.741, "W_sv and Au at 400 eV": -2.6, "W_sv_GW and Au_sv_GW at 900 eV": -2.641}}, {"distance_Å": 2.4, "all_electrons_eV": -3.119, "VASP_eV": {"W and Au at 400 eV": -3.109, "W_sv and Au at 400 eV": -3.076, "W_sv_GW and Au_sv_GW at 900 eV": -3.08}}]}, "notes_on_the_results": {"doubts": ["It has no MP2 or CCSD(T), since these atoms' levels have no common gap under which to freeze their cores and leave few enough electrons."]}, "run_times": ["a free atom's levels in PySCF, in r²SCAN and then Hartree–Fock, to choose its frozen core, 2 runs (1 atoms): 18 to 28 s each on 16 vCPUs (AMD EPYC).", "all-electron runs of a free atom in PySCF: a search of its configurations in r²SCAN, and then LDA, PBE0, ωB97M-V, Hartree–Fock, 2 runs (1 atoms): 51 to 261 s each on 16 vCPUs (AMD EPYC).", "all-electron runs of the pair at each distance in PySCF: a search of its configurations in r²SCAN, and then LDA, PBE0, ωB97M-V, Hartree–Fock (2 atoms): 20,079 s on 32 vCPUs (AMD EPYC).", "a search of the pair's configurations, in all-electron Hartree–Fock in PySCF (2 atoms): 7,906 s on 32 vCPUs (AMD EPYC).", "all-electron runs of a free atom in PySCF, from each high-spin filling of its s and d orbitals: r²SCAN, LDA, PBE0, ωB97M-V, Hartree–Fock, 2 runs (1 atoms): 73 to 156 s each on 16 vCPUs (AMD EPYC).", "all-electron r²SCAN single points without spin in PySCF, of the pair and its atoms (2 atoms): 600 s on 16 vCPUs (AMD EPYC)."]}